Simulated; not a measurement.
{"formula": "CaGeN2", "space_group": "I-42d", "property": "surface energy and band edges", "of": {"face": "(1 0 0)", "termination": "N, with half a plane of N at 0.43 Å and Ca2Ge2 at 1.79 Å beneath it as cut"}, "method": {"name": "r²SCAN on a slab, with HSE06 for the band edges that are marked so", "program": "dft", "known_error": "In our tests on ten faces, ionisation energies were on average 0.4 eV off in HSE06 and 0.8 in r²SCAN, and up to 1.1 and 1.7 too low (MgO), and seven faces' affinities 0.3 and 0.4 eV off on average, and up to 0.9 and 1.2; the surface energy is untested."}, "notes": ["The band edges are the crystal's own, and leave out the face's states in the gap.", "The cut isn't flat, but goes round some atoms.", "The slab is bare and stoichiometric. A learned potential (PET-OMat) chose its cut and starting positions, from which r²SCAN relaxed it, with its middle held. A reconstruction may have been missed.", "The remaining notes are on the crystal's structure and ground state.", "A real form can lie above another if it is made at high pressure or temperature. DFT can also misrank two forms, as r²SCAN puts rutile above anatase, and hcp Co above bcc.", "The gap in r²SCAN is typically 20 to 30% too narrow, by our tests."], "caution": "Some of these results are doubtful; see the notes after them.", "values": {"surface_energy_J_per_m2": 1.94, "ionisation_energy_eV": 4.92, "electron_affinity_eV": 1.57, "ionisation_energy_hse06_eV": 5.41, "electron_affinity_hse06_eV": 1.38, "gap_at_face_eV": 0.2, "filled_surface_states_above_valence_top_eV": 1.39, "empty_surface_states_below_conduction_bottom_eV": 1.75, "tensile_surface_stress_averaged_over_directions_N_per_m": 0.5, "outer_atoms_move_out_from_slab_middle_A": {"N": -0.49}}, "structure": {"cell": {"a": 5.419, "c": 7.157}, "sites": [["Ca", "4a", 0, 0, 0], ["Ge", "4b", 0, 0, 0.5], ["N", "8d", 0.3295, 0.25, 0.125]], "relaxed_in": "r²SCAN", "starting_structure": "a calculated one from the Materials Project", "slab": {"atoms": 48, "thickness_A": 16.3, "surface_cell": {"a": 5.42, "b": 7.16, "gamma": 90.0}}}, "ground_state": {"method": "r²SCAN", "program": "dft", "energy_above_hull_meV_per_atom": 7, "magnetic_order": "none"}, "notes_on_the_results": {"notes": ["Relaxing forms new N–N bonds of 1.21 Å.", "It moves N atoms by up to 1.2 Å, so the values are of a face that has rearranged, and may no longer end as it was cut.", "The face's states suggest that broken Ge–N bonds are left dangling, and a face that rebonds can have a far lower energy and other band edges.", "The cut breaks 15.5 Ge–N (1.87 Å) and 5.2 Ca–N (2.41 Å) bonds per nm², besides 15.5 Ca–N (3.15 Å) contacts, for the two new faces together.", "The remaining notes are on the crystal's structure and ground state.", "The crystal lies 7 meV per atom above another structure of this formula, one from our own calculations in space group Pca2_1."]}, "run_times": {"this_property": ["The learned potential PET-OMat, first guess at the structure, which DFT may not use (8 atoms): 10 s on 4 vCPUs (AMD EPYC).", "The learned potential PET-OMat, screening and relaxations of candidate slabs, 3 runs (at most 128 atoms): from 74 s (1 face) to 7.7 min (13 faces) on 16 vCPUs, summing to 10 min.", "r²SCAN relaxation in a fixed cell, 6 runs (cell with vacuum): from 25 s (32 atoms, 9 k-points, 8 steps) to 83 s (48 atoms, 20 k-points, 11 steps) on 16 vCPUs, summing to 4.5 min.", "r²SCAN single point, 7 runs: from 7 s (8 atoms, 112 k-points) to 47 s (48 atoms, 6 k-points, cell with vacuum) on 4 vCPUs, summing to 2.9 min.", "r²SCAN single point, 5 runs (cell with vacuum): from 23 s (40 atoms, 16 k-points) to 50 s (80 atoms, 12 k-points) on 16 vCPUs, summing to 2.7 min.", "r²SCAN single point with band energies, 3 runs (cell with vacuum): from 60 s (40 atoms, 16 k-points, bands at 38 k-points) to 2.3 min (80 atoms, 12 k-points, bands at 22 k-points) on 16 vCPUs (AMD EPYC), summing to 5.0 min.", "r²SCAN single point with band energies (8 atoms, 75 k-points, bands at 1 k-point): 6 s on 4 vCPUs (AMD EPYC).", "HSE06 single point with band energies (8 atoms, 75 k-points, bands at 1 k-point): 14 s on 16 vCPUs (Intel Xeon).", "HSE06 single point, 3 runs (cell with vacuum): from 2.4 min (24 atoms, 9 k-points) to 21 min (48 atoms, 6 k-points) on 16 vCPUs (AMD EPYC), summing to 29 min.", "Together these used 14 vCPU-hours.", "These runs were for 3 cuts of its faces together."]}}